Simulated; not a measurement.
{"subject": "SnO₂ with Zr on 2.08% of the Sn sites (5.7×10²⁰ cm⁻³)", "series": ["Dopants on 2.08% of the Sn sites of SnO₂ (5.7×10²⁰ cm⁻³)", "Zr on Sn in SnO₂"], "host": {"name": "SnO₂", "space_group": "P4_2/mnm", "conventional_vectors_ang": {"a": [4.759, 0.0, 0.0], "b": [0.0, 4.759, 0.0], "c": [0.0, 0.0, 3.201]}, "about": "Its lattice was relaxed beforehand in our DFT code, with r²SCAN.", "conduction_edge_at": "Γ", "valence_edge_at": "Γ"}, "cell": {"about": "One neutral dopant in a periodic cell with the undoped lattice, so the dopants form an ordered array, all of them substitutional, with no pairs, clusters or compensating defects. It doesn't show whether so much can be dissolved, or how much of it would be active in a real sample. In particular, one neutral dopant can't form a negative DX centre by taking another's electron.", "formula": "Sn47O96Zr", "nearest_dopants_apart_ang": 13.5, "vectors_ang": [[-9.519, 9.519, 0.0], [-9.519, -9.519, 0.0], [9.519, 0.0, 9.603]]}, "structure": {"method": "r²SCAN in VASP 6.6.1 (our patched build), on a k-mesh of 3×3×3, through Γ, with our own optimiser. PBEsol first relaxed 6 starts with no symmetry in a cell of 72 atoms: the dopant on its site, with its neighbours moved out or in, with a bond broken in either of two ways, and shaken. r²SCAN then relaxed the lowest few there, each with the symmetry that it nearly had, and the best once more with no symmetry and a bond stretched. The lowest, and up to three others that might be lower at this concentration, were then relaxed in this cell. A form with less symmetry is taken only if it's lower by about 0.03 eV. In r²SCAN, a dopant whose valence differs from the replaced atom's began with a moment, and unless one is given lost it, or was lower without it. A hybrid's own relaxation, which wasn't run, might trap a carrier that this leaves free.", "site": "Sn site, beside 6 O", "point_group": "mmm", "keeps_the_site's_symmetry": true, "dopant's_move_ang": 0.0, "bonds_ang": ["O 2.087", "O 2.087", "O 2.095", "O 2.095", "O 2.095", "O 2.095"], "the_replaced_atom's_bonds_ang": ["O 2.058", "O 2.058", "O 2.067", "O 2.067", "O 2.067", "O 2.067"], "atoms_near_the_dopant_ang": ["Zr 0.000 0.000 0.000", "O 1.475 1.475 0.000", "O -1.475 -1.475 0.000", "O -0.932 0.932 1.627", "O 0.932 -0.932 1.627", "O -0.932 0.932 -1.627", "O 0.932 -0.932 -1.627", "Sn 0.000 0.000 3.218", "Sn 0.000 0.000 -3.218", "O -3.295 1.450 0.000", "O -1.450 3.295 0.000", "O 1.450 -3.295 0.000", "O 3.295 -1.450 0.000", "Sn -2.383 2.383 -1.608", "Sn -2.383 2.383 1.608", "Sn 2.383 -2.383 -1.608", "Sn 2.383 -2.383 1.608", "Sn 2.391 2.391 1.601", "Sn -2.391 -2.391 1.601", "Sn -2.391 -2.391 -1.601", "Sn 2.391 2.391 -1.601", "O 1.456 1.456 3.198", "O -1.456 -1.456 3.198", "O -1.456 -1.456 -3.197", "O 1.456 1.456 -3.197"]}, "lattice_strain": {"method": "r²SCAN in VASP 6.6.1 (our patched build): the doped cell's stress, less the undoped cell's and corrected for the plane waves' cutoff and the forces left on its atoms, over the host's stiffness. This is the strain that would free the cell, to first order, averaged over the dopant's orientations. It includes the free carriers' own effect. The bands below are at the undoped lattice, and the gap's further change is the undoped host's under this strain, in r²SCAN.", "known_error": "Against measured lattices, for 17 dopants in Si, Ge, diamond, GaAs, GaSb and two oxides, the median error in the strain over the dopants' density was 0.25 Å³, or 9%, with every sign right, which passed our check. In those oxides, Nb's in SrTiO₃ was 1% too large, and Sn's in In₂O₃ 37% too small. It has no layered host.", "mean_linear_strain_percent": 0.05, "by_axis_percent": {"across c": 0.052, "along c": 0.044}, "linear_strain_over_the_dopants'_density_ang3": 0.86, "gap's_further_change_eV": -0.017}, "bands": {"method": "Each method is a self-consistent run in VASP 6.6.1 (our patched build) on the structure above, with a Gaussian smearing of 0.08 eV and no spin–orbit coupling. Our own script unfolds its orbitals by projecting them on the host's Bloch states. A doped cell's band edge is where most of the weight of the host's edge state has gone, so the dopant's own states may lie in the gap beyond it. Where the dopant splits degenerate states, an edge or valley is the mean of those that fold onto one k-point of the cell. Changes are from the same cell with no dopant, and an edge's own shift is against the mean potential at the cores of the host's atoms beyond the dopant's neighbours. A share on an atom is that of the weight within all the atoms' spheres. Carriers count as free where over half of their orbital (or 35%, if that gives a whole number of them) lies on the host's few states nearest the edge, or nearly all on its nearest dozen, and the edge itself holds some. Two filled orbitals that share one such state evenly count as one. The plane waves reach 430 eV, with the PAW files O_GW, Sn_d and Zr_sv. The array folds host states near the conduction edge onto each other, and the dopant's self-consistent potential mixes them. The scattering potential is the root-mean-square matrix element between those that first become nearly level, about 1.07 eV from the edge and 0.57 Å⁻¹ apart, times the cell's volume. Where a second band is nearly level at the same wavevector, the mean includes the element with it too, which may be zero by symmetry. In the Born approximation the rate of scattering between them goes as its square. It isn't a mobility, and says nothing of scattering between other states. It's left out where the dopant mixes them strongly with further levels. Levels are from the doped cell's valence edge, and their ranges are over the k-points that were run. The dopant's own are the states with over a quarter of their weight on it, within the energies that were looked at.", "known_error": "For 11 isovalent dopants in tetrahedral hosts and In₂O₃, HSE06's change of gap, with the lattice free, always had the measured sign, and a median error of 0.02 eV, or 18% (15 to 34% in the meta-GGAs). It missed our check on the differences between one host's dopants. In our tests on F in ZnO and Al in Si, a cutoff of 620 eV with finer grids moved the meta-GGAs' change of gap, Fermi level and mass by at most 1%. For Al in 54 atoms of Si, a finer k-mesh moved HSE06's by 3%, 1% and under 1%. The array's shape matters. For 147 dopants in two shapes of cell, scaled to one concentration, r²SCAN's change of gap differed by a median of 0.012 eV (28% of it), and for one in ten by over 0.04 eV, or more than its own size.", "r²SCAN, a meta-GGA": {"k_mesh": "3×3×3, through Γ", "spin": "It was run without spin.", "outcome": "It gives no free carriers.", "undoped_gap_eV": 1.787, "gap_change_eV": 0.093, "conduction_edge": {"shift_eV": 0.091, "weight_kept_percent": 96, "on_the_dopant_percent": 0.3}, "valence_edge": {"shift_eV": -0.002, "weight_kept_percent": 100, "on_the_dopant_percent": 0.0}, "gap_between_the_cell's_filled_and_empty_bands_at_the_k_points_run_eV": 1.88, "conduction_band_at_the_level_that_one_electron_for_each_dopant_would_reach": {"slope_over_the_undoped_band's": 0.98, "with_only_the_seven_nearest_put_down_to_the_array": 0.98, "with_the_array's_own_slowing": 0.97, "weight_kept_percent": 97, "on_the_dopant_percent": 0.2, "on_the_replaced_atom_when_undoped_percent": 1.1}, "scattering_potential_for_electrons_eV_ang3": 60.0, "dopant's_own_levels": [{"shell": "d", "lies": "in the conduction band", "mean_eV": 4.45, "range_eV": [4.29, 4.58], "filled_percent": 0, "on_the_dopant_percent": 47}], "energies_looked_at_eV": [-1.2, 5.4]}, "TASK, a meta-GGA made for band gaps": {"k_mesh": "3×3×3, through Γ", "spin": "It was run without spin.", "outcome": "It gives no free carriers.", "undoped_gap_eV": 2.654, "gap_change_eV": 0.094, "conduction_edge": {"shift_eV": 0.092, "weight_kept_percent": 97, "on_the_dopant_percent": 0.2}, "valence_edge": {"shift_eV": -0.003, "weight_kept_percent": 100, "on_the_dopant_percent": 0.0}, "gap_between_the_cell's_filled_and_empty_bands_at_the_k_points_run_eV": 2.748, "conduction_band_at_the_level_that_one_electron_for_each_dopant_would_reach": {"slope_over_the_undoped_band's": 0.98, "with_only_the_seven_nearest_put_down_to_the_array": 0.98, "with_the_array's_own_slowing": 0.97, "weight_kept_percent": 97, "on_the_dopant_percent": 0.2, "on_the_replaced_atom_when_undoped_percent": 1.2}, "scattering_potential_for_electrons_eV_ang3": 66.0, "dopant's_own_levels": [{"shell": "d", "lies": "in the conduction band", "mean_eV": 5.25, "range_eV": [5.08, 5.37], "filled_percent": 0, "on_the_dopant_percent": 49}, {"shell": "d", "lies": "in the conduction band", "mean_eV": 6.22, "range_eV": [5.76, 6.41], "filled_percent": 0, "on_the_dopant_percent": 56}], "energies_looked_at_eV": [-1.2, 6.2]}, "LAK, a meta-GGA made for gaps and bonding": {"k_mesh": "3×3×3, through Γ", "spin": "It was run without spin.", "outcome": "It gives no free carriers.", "undoped_gap_eV": 2.185, "gap_change_eV": 0.089, "conduction_edge": {"shift_eV": 0.087, "weight_kept_percent": 97, "on_the_dopant_percent": 0.3}, "valence_edge": {"shift_eV": -0.002, "weight_kept_percent": 100, "on_the_dopant_percent": 0.0}, "gap_between_the_cell's_filled_and_empty_bands_at_the_k_points_run_eV": 2.274, "conduction_band_at_the_level_that_one_electron_for_each_dopant_would_reach": {"slope_over_the_undoped_band's": 0.99, "with_only_the_seven_nearest_put_down_to_the_array": 0.98, "with_the_array's_own_slowing": 0.97, "weight_kept_percent": 97, "on_the_dopant_percent": 0.2, "on_the_replaced_atom_when_undoped_percent": 1.2}, "scattering_potential_for_electrons_eV_ang3": 62.0, "dopant's_own_levels": [{"shell": "d", "lies": "in the conduction band", "mean_eV": 4.64, "range_eV": [4.55, 4.79], "filled_percent": 0, "on_the_dopant_percent": 51}, {"shell": "d", "lies": "in the conduction band", "mean_eV": 5.62, "range_eV": [5.31, 5.81], "filled_percent": 0, "on_the_dopant_percent": 56}], "energies_looked_at_eV": [-1.2, 5.8]}, "no_result": {"HSE06": "It wasn't run in this cell."}, "agreement": "The methods agree on the number of free carriers. At the undoped lattice the gap widens in r²SCAN, TASK and LAK."}, "run_times": ["PBEsol relaxation of a doped cell in VASP, 6 runs (72 atoms): 371 to 871 s each on 8 vCPUs (AMD EPYC, Intel Xeon).", "r²SCAN relaxation of a doped cell in VASP, 4 runs (72 to 144 atoms): 721 to 6,432 s each on 32 vCPUs (AMD EPYC).", "r²SCAN bands of the doped cell in VASP (144 atoms): 1,719 s on 32 vCPUs (AMD EPYC).", "r²SCAN bands of the undoped cell in VASP (144 atoms): 1,412 s on 32 vCPUs (AMD EPYC).", "TASK bands of the doped cell in VASP (144 atoms): 2,180 s on 32 vCPUs (AMD EPYC).", "TASK bands of the undoped cell in VASP (144 atoms): 2,735 s on 32 vCPUs (Intel Xeon).", "LAK bands of the doped cell in VASP (144 atoms): 2,149 s on 32 vCPUs (AMD EPYC).", "LAK bands of the undoped cell in VASP (144 atoms): 1,776 s on 32 vCPUs (Intel Xeon).", "r²SCAN stress of the doped cell in VASP (144 atoms): 6,107 s on 32 vCPUs (AMD EPYC).", "r²SCAN stress of the undoped cell in VASP (144 atoms): 2,495 s on 32 vCPUs (Intel Xeon)."]}